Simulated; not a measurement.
{"series": "Reduction of Mn(III) with n × chloride, at a net charge of +3 − n, to Mn(II), with no proton", "what_changes": "the number of ligands, n", "about": "These values are gathered from the members' own records, and the series may have further members that aren't given here. A pair of members is compared in the methods that have both. The methods disagree on it if two put it in opposite orders, each by more than any stated margin, and it's otherwise too close to tell if one is within that margin. Signs are counted likewise. A percentage is null where the mean size is within the margin. Agreement between methods doesn't show that they're right.", "quantities": [{"quantity": "standard potential against the hydrogen electrode, in V, with 12 outer waters", "methods_and_checks": ["Single points in def2-TZVPD and SMD water, with any CCSD(T) in a local approximation (DLPNO) and near its basis limit, on B3LYP-D4's structures and vibrations of the lowest forms that a learned potential proposed, at 25 °C. Any CCSD(T) has ωB97M-V's outer waters. All methods share their arrangements, which scatter by about 6 kJ/mol a solute, so small differences between members may be chance. Against 76 potentials that were measured, or follow from measured constants, ωB97M-V's values with 12 outer waters were 0.20 V off on average (34% of their mean size), with a mean error of +0.12. The other methods' average misses were: PBE0-D3(BJ) 0.19, r²SCAN-D4 0.31, CCSD(T) 0.08 (on 12). Between like-charged cases that differ only in the ion or the ligand, the 104 changes were off by 35% of their measured mean size, and 96% of the 83 of 0.2 V or more had the right sign. Within one oxidation state, the 46 changes were off by 14% of their measured mean size, and 100% of the 35 of 0.2 V or more had the right sign. The check of ωB97M-V, whose marks were 0.3 V, 50% and 85%, was passed."], "members": [{"member": "n = 1", "note": "[MnCl(H₂O)₅]²⁺ + e⁻ ⇌ [MnCl(H₂O)₅]⁺.", "ωB97M-V": 1.52, "PBE0-D3(BJ)": 1.46, "r²SCAN-D4": 0.91}, {"member": "n = 2", "note": "[MnCl₂(H₂O)₄]⁺ + e⁻ ⇌ [MnCl₂(H₂O)₄].", "ωB97M-V": 1.67, "PBE0-D3(BJ)": 1.62, "r²SCAN-D4": 1.05}, {"member": "n = 3", "note": "[MnCl₃(H₂O)₃] + e⁻ ⇌ [MnCl₃(H₂O)₂]⁻ + H₂O.", "ωB97M-V": 1.41, "PBE0-D3(BJ)": 1.43, "r²SCAN-D4": 0.86}, {"member": "n = 4", "note": "[MnCl₄(H₂O)₂]⁻ + e⁻ ⇌ [MnCl₄]²⁻ + 2 H₂O.", "ωB97M-V": 1.4, "PBE0-D3(BJ)": 1.44, "r²SCAN-D4": 0.84}], "agreement": {"margin": 0.05, "all methods": {"on_each_member's_sign": {"agree": 4, "disagree": 0}, "on_each_pair's_order": {"agree": 3, "disagree": 0, "too_close_to_tell": 3}}, "PBE0-D3(BJ) against ωB97M-V": {"on_each_member's_sign": {"agree": 4, "disagree": 0}, "on_each_pair's_order": {"agree": 3, "disagree": 0, "too_close_to_tell": 3}, "mean_difference": -0.0125, "mean_absolute_difference_as_percent_of_the_mean_size": 2.8, "mean_absolute_difference_in_changes_between_members_as_percent_of_their_mean_size": 40.2}, "r²SCAN-D4 against ωB97M-V": {"on_each_member's_sign": {"agree": 4, "disagree": 0}, "on_each_pair's_order": {"agree": 4, "disagree": 0, "too_close_to_tell": 2}, "mean_difference": -0.585, "mean_absolute_difference_as_percent_of_the_mean_size": 39.0, "mean_absolute_difference_in_changes_between_members_as_percent_of_their_mean_size": 28.3}}}, {"quantity": "standard potential against the hydrogen electrode, in V, with no outer waters", "methods_and_checks": ["Single points in def2-TZVPD and SMD water, with any CCSD(T) in a local approximation (DLPNO) and near its basis limit, on B3LYP-D4's structures and vibrations of the lowest forms that a learned potential proposed, at 25 °C. Each species' form was chosen by ωB97M-V, allowing for outer waters, and so needn't be its lowest without them, or in another method. Against 76 potentials that were measured, or follow from measured constants, ωB97M-V's values with no outer waters were 0.47 V off on average (83% of their mean size), with a mean error of +0.43. The other methods' average misses were: PBE0-D3(BJ) 0.36, r²SCAN-D4 0.27, LC-ωPBE-D3(BJ) 0.44, CCSD(T) 0.29 (on 12). Between like-charged cases that differ only in the ion or the ligand, the 104 changes were off by 29% of their measured mean size, and 99% of the 83 of 0.2 V or more had the right sign. Within one oxidation state, the 46 changes were off by 18% of their measured mean size, and 100% of the 35 of 0.2 V or more had the right sign. The check of ωB97M-V, whose marks were 0.3 V, 50% and 85%, was missed."], "members": [{"member": "n = 1", "note": "[MnCl(H₂O)₅]²⁺ + e⁻ ⇌ [MnCl(H₂O)₅]⁺.", "ωB97M-V": 2.16, "PBE0-D3(BJ)": 1.89, "r²SCAN-D4": 1.42, "LC-ωPBE-D3(BJ)": 1.97}, {"member": "n = 2", "note": "[MnCl₂(H₂O)₄]⁺ + e⁻ ⇌ [MnCl₂(H₂O)₄].", "ωB97M-V": 1.78, "PBE0-D3(BJ)": 1.46, "r²SCAN-D4": 0.97, "LC-ωPBE-D3(BJ)": 1.57}, {"member": "n = 3", "note": "[MnCl₃(H₂O)₃] + e⁻ ⇌ [MnCl₃(H₂O)₂]⁻ + H₂O.", "ωB97M-V": 1.52, "PBE0-D3(BJ)": 1.22, "r²SCAN-D4": 0.72, "LC-ωPBE-D3(BJ)": 1.36}, {"member": "n = 4", "note": "[MnCl₄(H₂O)₂]⁻ + e⁻ ⇌ [MnCl₄]²⁻ + 2 H₂O.", "ωB97M-V": 1.59, "PBE0-D3(BJ)": 1.3, "r²SCAN-D4": 0.8, "LC-ωPBE-D3(BJ)": 1.49}], "agreement": {"margin": 0.05, "all methods": {"on_each_member's_sign": {"agree": 4, "disagree": 0}, "on_each_pair's_order": {"agree": 6, "disagree": 0}}, "PBE0-D3(BJ) against ωB97M-V": {"on_each_member's_sign": {"agree": 4, "disagree": 0}, "on_each_pair's_order": {"agree": 6, "disagree": 0}, "mean_difference": -0.295, "mean_absolute_difference_as_percent_of_the_mean_size": 16.7, "mean_absolute_difference_in_changes_between_members_as_percent_of_their_mean_size": 7.6}, "r²SCAN-D4 against ωB97M-V": {"on_each_member's_sign": {"agree": 4, "disagree": 0}, "on_each_pair's_order": {"agree": 6, "disagree": 0}, "mean_difference": -0.785, "mean_absolute_difference_as_percent_of_the_mean_size": 44.5, "mean_absolute_difference_in_changes_between_members_as_percent_of_their_mean_size": 10.4}, "LC-ωPBE-D3(BJ) against ωB97M-V": {"on_each_member's_sign": {"agree": 4, "disagree": 0}, "on_each_pair's_order": {"agree": 6, "disagree": 0}, "mean_difference": -0.165, "mean_absolute_difference_as_percent_of_the_mean_size": 9.4, "mean_absolute_difference_in_changes_between_members_as_percent_of_their_mean_size": 17.1}}}]}